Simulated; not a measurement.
{"formula": "Ti5C4O", "space_group": "R-3m", "property": "optical response and colour of a metal", "method": {"name": "r²SCAN", "program": "dft", "known_error": "In our tests on 21 metals, its reflectance near 633 nm missed the measured one by 4 percentage points in the median, but by 19 to 28 in copper, TiN and AuAl₂, and in an earlier test by 38 in VN."}, "notes": ["The spectrum is that of independent particles, without local fields or spin–orbit coupling. The free electrons' damping isn't calculated, but taken as 0.1 eV. The transitions between bands are smeared by 0.1 eV, and their lifetimes, which would smooth peaks and dips, are left out.", "A reflectance is a flat surface's at normal incidence, and the colour is that of its mirror reflection in daylight. They and ε are means over polarisations. The film is free-standing and has that mean ε, and the sunlight is AM1.5G. The sphere is far smaller than the wavelength, and a value for a range is a mean over photon energy. The dip is the lowest clear local minimum from 390 to 750 nm, and its place is only rough.", "The lowest plasmon is taken as the first energy at which ε₁ rises through zero with an ε₂ under 2, or under 5 if that zero is sharp. The strongest peak of energy loss can lie far higher. Over 8 eV ε₁ often grazes zero, so the plasmon can be many eV wide, and another zero could have counted. Its energy hasn't been tested against measurement."], "caution": "The crystal's structure or ground state is in some doubt; see the notes after the results.", "values": {"unscreened_plasma_energy_of_free_electrons_eV": 3.84, "least_unscreened_plasma_energy_over_polarisations_eV": 3.57, "polarisation_of_plasmon_and_onset": "along c", "lowest_plasmon_eV": 12.11, "interband_onset_eV": null, "reflectance_percent": {"450 nm": 48, "550 nm": 44, "633 nm": 38, "650 nm": 37}, "permittivity_at_633_nm": {"ε1": 10, "ε2": 9.9}, "dip_in_reflectance": {"wavelength_nm": 740, "reflectance_percent": 34}, "interband_ε2": {"0.5 eV": 37, "0.75 eV": 17, "1 eV": 13, "1.25 eV": 11, "1.5 eV": 7.9, "2 eV": 10, "3 eV": 12, "5 eV": 11}, "colour_CIELAB": {"L*": 72, "a*": -6, "b*": -5, "C*": 8}, "sunlight_absorbed_by_an_opaque_piece_percent": 51, "daylight_through_a_10_nm_film_percent": 28, "width_of_hyperbolic_range_eV": 0.0, "absorption_of_a_small_sphere_in_water_um2_per_um3": {"400 to 700 nm": 12, "700 to 1350 nm": 9.9}, "mean_interband_ε2_from_800_to_2500_nm": 15}, "structure": {"cell": {"a": 3.058, "c": 37.432}, "sites": [["Ti", "3a", 0, 0, 0], ["Ti", "6c", 0, 0, 0.2031], ["Ti", "6c", 0, 0, 0.3988], ["C", "6c", 0, 0, 0.1011], ["C", "6c", 0, 0, 0.2999], ["O", "3b", 0, 0, 0.5]], "relaxed_in": "r²SCAN", "starting_structure": "a calculated one, made by putting other elements into a structure from the Materials Project or the Crystallography Open Database and relaxing it with the learned potential PET-OMat"}, "ground_state": {"method": "r²SCAN", "program": "dft", "energy_above_hull_meV_per_atom": 38, "magnetic_order": "none"}, "notes_on_the_results": {"notes": ["The free electrons' plasma energy is 3.84 eV (3.6 across c and 4.3 along c). The plasmon is given for light polarised along c, where the crystal conducts best. That polarisation's ε₁ first rises through zero at 1.61 eV, but with an ε₂ of 8.2 that is too damped to count as a plasmon. The lowest zero that is sharp, or has little loss, is the plasmon at 12.11 eV.", "Up to 8 eV, the mean ε₂ of the transitions between bands has local peaks of 22 at 2.5 eV and 7.8 at 7.4 eV. For light polarised along c, the ε₂ of the transitions between bands is already over 1 at 0.3 eV, the lowest energy that is looked at, so no onset is given. A clear window, in which it stays under 1 just above the plasmon, is looked for only where the plasmon lies under 5 eV.", "Between 0.5 and 5 eV, a small sphere of it in water absorbs with its most prominent peak at 1.27 eV, where its cross-section for each volume is 12 μm² per μm³ and ε is −0.58 + 8.9i for the polarisation that absorbs most. By 5 eV that cross-section has risen further, to 40. The sphere's plasmon needs ε₁ near −3.5 and a small ε₂.", "From 1.30 eV to 1.61 eV, ε₁ is negative for one polarisation and positive for another, and that is the widest of several such stretches. But to count as hyperbolic it has to be larger in size than ε₂ in both, and no such range is 0.05 eV wide. Within that stretch it comes nearest at 1.44 eV, where ε is 3.6 + 7.6i across c and −5.1 + 13i along c.", "The remaining notes are on the crystal's structure and ground state.", "Another structure of this formula, one built by analogy with a form of Hf₅C₄O, in space group C2/m, lies 31 meV per atom below the crystal."]}, "run_times": {"this_property": ["r²SCAN single point with independent-particle optics (10 atoms, 675 k-points, 60 empty bands): 15 min on 4 vCPUs (AMD EPYC)."]}}